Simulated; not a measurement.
{"formula": "Y4Ag3Al", "space_group": "Pmm2", "property": "relaxed structure and formation energy", "method": {"name": "r²SCAN", "program": "dft", "known_error": "On alloys and other crystals with few anions or none in our tests, it missed measured formation enthalpies by 0.05 eV per atom and volumes by 1.5% on average. Its competing phases and elements may have used any of our builds. Put on one zero, their energies agreed within 0.13 meV per atom in nine of ten, but about one magnetic run in fifty ended in another state."}, "notes": ["A learned potential took the relaxation's first steps, and DFT finished it. No distortion of lower symmetry was looked for, except any that an order of spins or orbitals brings, so the crystal may be unstable against one.", "The hull is built from a list of measured and predicted phases of these elements, in the same method. Most of those were relaxed by a learned potential and then loosely by DFT, which in a few left the potential's cell as it was.", "In our tests the cohesive energies of 22 transition metals missed by 0.4 eV per atom on average, and a compound carries its elements' errors in proportion.", "The states at the Fermi level are averaged over about 0.1 eV.", "A label such as Y1 counts that element's sites, in the structure's order.", "The formation energy is relative to hcp Y (ferromagnetic in r²SCAN, unlike the real metal; the moments lower that metal by about 40 meV per Y atom), fcc Ag and fcc Al."], "caution": "Some of these results are doubtful; see the notes after them.", "structure": {"cell": {"a": 3.746, "b": 4.687, "c": 11.267}, "sites": [["Y", "1a", 0, 0, 0], ["Y", "1b", 0, 0.5, 0.2986], ["Y", "1c", 0.5, 0, 0.5067], ["Y", "1d", 0.5, 0.5, 0.7916], ["Ag", "1a", 0, 0, 0.725], ["Ag", "1b", 0, 0.5, 0.571], ["Ag", "1c", 0.5, 0, 0.2215], ["Al", "1d", 0.5, 0.5, 0.0743]], "relaxed_in": "r²SCAN", "before_relaxation": {"source": "a calculated one from the Alexandria database", "space_group": "Pmm2", "cell": {"a": 3.697, "b": 4.742, "c": 11.366}, "sites": [["Y", "1a", 0, 0, 0], ["Y", "1b", 0, 0.5, 0.3006], ["Y", "1c", 0.5, 0, 0.5065], ["Y", "1d", 0.5, 0.5, 0.7969], ["Ag", "1a", 0, 0, 0.727], ["Ag", "1b", 0, 0.5, 0.5723], ["Ag", "1c", 0.5, 0, 0.2244], ["Al", "1d", 0.5, 0.5, 0.0744]]}}, "values": {"formation_energy_eV_per_atom": -0.32, "energy_above_hull_meV_per_atom": 42, "cohesive_energy_eV_per_atom": 3.91, "band_gap_eV": 0.0, "states_at_fermi_level_per_eV_per_atom": 0.85, "unenhanced_sommerfeld_coefficient_mJ_per_K2_per_mol_of_atoms": 1.99, "density_g_per_cm3": 5.93, "volume_Å3_per_atom": 24.73, "magnetic_order": "ferromagnetic", "kind_of_order_is_decided_in_this_method": false, "net_moment_μB_per_formula_unit": 0.53, "dimensions_of_bonding": 3, "is_polar": true, "nearest_neighbours_Å": {"Ag–Al": 2.87, "Ag–Ag": 2.92, "Y–Ag": 3.07}, "neighbours": {"Y1": "3 Ag (1 at 3.10 and 2 at 3.12 Å), 4 Al at 3.11 Å and 6 Y (2 at 3.75 and 4 at 3.81 Å)", "Y2": "5 Ag (1 at 3.07 and 4 at 3.12 Å), 2 Al at 3.15 Å and 6 Y (2 at 3.75 and 4 at 3.81 Å)", "Y3": "7 Ag (6 at 3.09 and 1 at 3.21 Å) and 6 Y (2 at 3.75 and 4 at 3.81 Å)", "Y4": "6 Ag (4 at 3.09 and 2 at 3.11 Å), 1 Al at 3.18 Å and 6 Y (2 at 3.75 and 4 at 3.81 Å)", "Ag1 and Ag2": "2 Ag at 2.92 Å and 7 Y at 3.07 to 3.11 Å", "Ag3": "2 Al at 2.87 Å and 7 Y (6 at 3.12 and 1 at 3.21 Å)", "Al": "2 Ag at 2.87 Å and 7 Y (4 at 3.11, 2 at 3.15 and 1 at 3.18 Å)"}, "shortest_distances_of_other_pairs_Å": {"Al–Al": 3.75}, "lowest_mixture_of_other_formulas": [{"formula": "YAg", "space_group": "Pm-3m", "share_of_atoms": 0.75, "formation_energy_eV_per_atom": -0.323, "structure_is_from": "the Materials Project"}, {"formula": "YAl", "space_group": "Pbcm", "share_of_atoms": 0.25, "formation_energy_eV_per_atom": -0.479, "structure_is_by_analogy": true}], "energy_above_that_mixture_meV_per_atom": 42}, "notes_on_the_results": {"notes": ["Another structure of this formula, one from Alexandria in space group P4/mmm, lies 36 meV per atom below the crystal. That structure has a formation energy of −0.356 eV per atom and 23.7 Å³ per atom, and is listed with 8 atoms in its primitive cell. On its own mesh of k-points, that structure's gap is zero in r²SCAN.", "The magnetic order is undecided, since the lowest states are too close to rank with confidence. DFT often gives a metal weak moments that the real one lacks, so this one's may not be real."]}, "run_times": {"relaxation_and_ground_state": ["The learned potential PET-MAD, first guess at the structure, which DFT may not use (8 atoms): 10 s on 4 vCPUs (Intel Xeon).", "r²SCAN single point, 9 runs (8 atoms): from 21 s (168 k-points, light settings) to 82 s (168 k-points, spin-polarised, light settings) on 4 vCPUs (Intel Xeon), summing to 8.4 min.", "r²SCAN single point, 3 runs (spin-polarised): from 62 s to 1.8 min (both of those: 16 atoms, 96 k-points, light settings) on 16 vCPUs, summing to 4.2 min.", "r²SCAN relaxation (8 atoms, 210 k-points, spin-polarised, 4 steps): 78 s on 16 vCPUs (Intel Xeon).", "r²SCAN single point with band energies (8 atoms, 480 k-points, bands at 222 k-points, spin-polarised): 41 s on 16 vCPUs (AMD EPYC).", "Together these used 2.2 vCPU-hours."]}}